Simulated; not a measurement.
{"title": "Sc (adatom) + Ga (top layer) → Sc (top layer) + Ga (adatom), on GaN(11-20), with its path", "sort": "an adatom's exchange into the top layer", "process": "epitaxy on GaN from the vapour, or its doping, pretreatment or contamination", "equation": "Sc (adatom) + Ga (top layer) → Sc (top layer) + Ga (adatom)", "surface": "GaN(11-20): the unreconstructed a-plane. It is clean. Before the step it holds one adatom, in the lowest place that was found outside the top layer. The displaced atom ends wherever the lowest path that was found leaves it, which needn't be its own lowest place.", "series": [{"series": "an adatom's exchange into the top layer, as the dopant changes (its sublattice: cation sites; crystal: GaN; face: (11-20); cover: none)", "what_changes": "the dopant", "here": "Sc"}, {"series": "an adatom's exchange into the top layer, as the face changes (dopant: Sc; its sublattice: cation sites; crystal: GaN; cover: none)", "what_changes": "the face", "here": "(11-20)"}, {"series": "an adatom's exchange into the top layer, as the crystal changes (dopant: Sc; its sublattice: cation sites; face: (11-20); cover: none)", "what_changes": "the crystal", "here": "GaN"}], "method": {"slab": "The slab has 5 atomic layers, and was built at the bulk's r²SCAN+rVV10 lattice constants. Its lowest layer is held, as is the underside's ending of H. The top's reconstruction and cover were chosen, and weren't tested against others. For this record DFT relaxed all but the 32 held atoms of the slab's 97 (Ga₄₀ScN₄₀H₁₆), in a periodic cell of 11.01 by 10.35 Å at 90° (1.14 nm²) that is 22.5 Å high.", "dft": "Plane-wave PAW DFT in our DFT code, with a cutoff of 510 eV (around which the plane waves fade out), a 2×2 mesh of k-points shifted from Γ by 0.5 and 0.5 of a step, Gaussian smearing of 0.02 eV and a dipole correction. Structures were converged on r²SCAN+rVV10's own forces, to 0.03 eV/Å unless a doubt says otherwise, by our optimiser, in which a learned potential only chooses the next point. Each energy is then a single point with a search for lower electronic states, magnetic ones included. The values in HSE06-D3(BJ), rev-vdW-DF2 and RPBE are such single points on r²SCAN+rVV10's structures, and not those methods' own minima or saddles. RPBE has no dispersion term, so can put a state that dispersion binds, as it does a large adsorbed molecule, far too high.", "search": "Paths were searched with the potential PET-MAD (PET-MAD-S 1.6, learned from r²SCAN without spin), with D3(BJ) added. It relaxed 32 chains of images to 8 given ends, and found 28 paths, repeats included. 3 of the lowest paths were then tried in DFT. The record gives one that runs downhill from the gas if there is one, and otherwise the lowest, preferring those without side reactions. Each saddle has a negative curvature in DFT, and was followed down on both sides. A lower path, or another reaction altogether, may exist.", "zero_point_terms": "They are harmonic, from the vibrations of 6 atoms at and around the reacting bonds, with all the others held. Each is for r²SCAN+rVV10's own states, and needn't suit a method whose value is between others.", "warnings": "The optimiser's points go through the program's interface for dynamics, which can warn of a trajectory's energy whenever the search jumps to an unrelated structure. A real change of electronic state at a given structure shows against its single point, and is then listed as a doubt."}, "known_errors": ["This sort of step hasn't been checked against measurements. Where 17 of our saddles' energies from the gas were set against experiments, mostly for small molecules on silicon and metals, r²SCAN+rVV10 was off by 0.38 eV on average (70% of their mean size), and too low in 16. On the same structures the error was 0.30 eV (55%) in rev-vdW-DF2, 0.28 eV (51%) in RPBE.", "In 94 random steps of this kind, a second search with two to four times the tries found a path more than 0.1 eV lower, or one with no barrier, in 6, where barriers averaged 1.0 eV. Six slower ones hadn't ended, and neither search can find a mechanism that wasn't among its routes.", "On our structures, mostly of non-metals, VASP's single points repeated 133 of r²SCAN+rVV10's barriers to 0.008 eV on average (1% of their mean size), and 159 reaction energies to 0.012 eV (1%). A finer k-mesh moved such values by under 0.01 eV on average (under 1%), and by 0.17 eV at most.", "Energies are electronic ones, extrapolated to no smearing, with no zero-point, thermal or entropy terms and no spin–orbit coupling. They hold for this slab and coverage, and the slab's size wasn't varied for this case."], "reacting_bonds": {"site_and_mechanism": "the Sc adatom takes a top Ga atom's place, and pushes it out onto the surface"}, "outcome": "Two saddles were found on the path.", "values": [{"quantity": "barrier"}, {"quantity": "reverse barrier"}, {"quantity": "reaction energy"}, {"quantity": "reaction energy to the lowest product found"}], "notes": ["HSE06-D3(BJ)'s values are less sure, since the program warned of saddle 2 (dispersion reference change)."], "states": {"about": "All of these are r²SCAN+rVV10's, unless a key names another method. An atom's number is its place in the cell, and a bonded neighbour is any atom within about 1.3 times the sum of the covalent radii, which at a saddle can be a mere contact. Energies count from the surface before the step, with any arriving gas far away. An imaginary wavenumber is from DFT's curvature along a direction that the optimiser's model gave, so its size is a lower limit. Atoms' moments are Hirshfeld's. A slab's gap and edges are those of the whole thin slab at its k-points, surface states and underside included, so they aren't the material's own. Those points omit Γ, so they can overstate even the slab's gap, and serve only to compare states. The dipole is the whole cell's, and is positive where its positive end is on top.", "in_order": [{"state": "the surface before the step", "is": "a minimum", "energy_eV": 0.0, "bonded_neighbours_Å": {"Ga10": "N8 2.11, N24 2.12, Sc97 2.69", "Sc97": "N12 1.93, N7 1.98, Ga10 2.69"}, "bader_charges_e": {"Ga10": 0.58, "Sc97": 1.66}, "moments_muB": {"cell": 1.0, "Ga13": 0.35, "Sc97": 0.28}, "gap_eV": {"r²SCAN+rVV10": 1.13, "HSE06-D3(BJ)": 1.55}, "band_edges_from_the_vacuum_eV": {"r²SCAN+rVV10": {"highest_filled": -3.76, "lowest_empty": -2.63}, "HSE06-D3(BJ)": {"highest_filled": -3.88, "lowest_empty": -2.33}}, "dipole_e_Å": 0.54}, {"state": "the path's start", "is": "a minimum", "energy_eV": 0.0}, {"state": "saddle 1", "is": "a saddle", "energy_eV": 0.09, "imaginary_wavenumber_per_cm": 57, "bonded_neighbours_Å": {"Ga10": "N8 1.93, Sc97 2.71, Ga26 2.77, Ga6 3.07", "Sc97": "N12 1.92, N7 1.98, Ga10 2.71"}, "bader_charges_e": {"Ga10": 0.53, "Sc97": 1.73}, "moments_muB": {"cell": 1.0, "Ga13": 0.38, "Sc97": 0.25}, "gap_eV": {"r²SCAN+rVV10": 0.92, "HSE06-D3(BJ)": 1.35}, "dipole_e_Å": 0.5, "other_bonds_since_the_reactants": "Ga10–N24 parted"}, {"state": "intermediate 1", "is": "a minimum", "energy_eV": -1.74, "bonded_neighbours_Å": {"Ga10": "N8 2.00, Ga6 2.58, Sc97 2.95", "Sc97": "N12 1.97, N7 2.01, N24 2.14, Ga10 2.95"}, "bader_charges_e": {"Ga10": 0.28, "Sc97": 1.84}, "moments_muB": {"cell": 1.0, "Ga10": 0.32, "Ga6": 0.28, "Sc97": 0.12}, "gap_eV": {"r²SCAN+rVV10": 1.22, "HSE06-D3(BJ)": 1.64}, "dipole_e_Å": 0.3, "other_bonds_since_the_reactants": "Ga6–Ga10 and N24–Sc97 formed, and Ga10–N24 parted"}, {"state": "saddle 2", "is": "a saddle", "energy_eV": -1.56, "imaginary_wavenumber_per_cm": 70, "bonded_neighbours_Å": {"Ga10": "Ga6 2.57, Sc97 2.96", "Sc97": "N12 1.97, N7 2.00, N24 2.13, Ga10 2.96"}, "bader_charges_e": {"Ga10": 0.2, "Sc97": 1.83}, "moments_muB": {"cell": 1.0, "Ga10": 0.4, "Ga6": 0.2, "Sc97": 0.17}, "gap_eV": {"r²SCAN+rVV10": 1.28, "HSE06-D3(BJ)": 1.71}, "dipole_e_Å": 0.36, "other_bonds_since_the_reactants": "Ga6–Ga10 and N24–Sc97 formed, and Ga10–N24 parted"}, {"state": "the path's end", "is": "a minimum", "energy_eV": -1.85, "bonded_neighbours_Å": {"Ga10": "N4 2.06, Ga6 2.68, Ga22 3.07, Sc97 3.05", "Sc97": "N12 1.98, N7 2.01, N24 2.12, Ga10 3.05"}, "bader_charges_e": {"Ga10": 0.24, "Sc97": 1.83}, "moments_muB": {"cell": 1.0, "Ga10": 0.38, "Ga6": 0.19, "Sc97": 0.18}, "gap_eV": {"r²SCAN+rVV10": 1.23, "HSE06-D3(BJ)": 1.62}, "dipole_e_Å": 0.3, "other_bonds_since_the_reactants": "N4–Ga10 and N24–Sc97 formed, and N8–Ga10 and Ga10–N24 parted"}]}, "structures": {"about": "Positions in Å of the reacting groups and the atoms that hold them, with the vacuum along +z. The slab is periodic in its plane, so two bonded atoms may be printed a cell apart. The minima and saddles are r²SCAN+rVV10's.", "the path's start": "N4 6.47 2.00 13.62; Ga6 10.25 2.68 13.37; N7 4.40 4.54 13.77; N8 9.94 4.52 13.60; Ga10 7.90 4.67 14.15; N12 6.34 7.12 13.70; Ga22 7.36 2.60 12.02; N24 7.45 4.52 12.09; Ga26 9.19 5.23 11.87; Sc97 5.55 5.77 14.83", "saddle 1": "N4 6.45 1.97 13.65; Ga6 10.29 2.64 13.36; N7 4.37 4.50 13.72; N8 10.04 4.50 13.62; Ga10 8.34 4.70 14.52; N12 6.39 7.17 13.66; Ga22 7.35 2.64 12.08; N24 7.38 4.55 12.15; Ga26 9.13 5.22 11.91; Sc97 5.78 5.60 14.58", "saddle 2": "N4 6.48 2.03 13.67; Ga6 10.24 2.61 13.55; N7 4.55 4.55 13.67; N8 10.01 4.50 13.66; Ga10 8.40 3.37 15.17; N12 6.42 7.14 13.66; Ga22 7.37 2.62 12.04; N24 7.33 4.56 12.07; Ga26 9.14 5.18 12.06; Sc97 6.43 5.18 13.90", "the path's end": "N4 6.48 1.96 13.67; Ga6 10.14 2.66 13.65; N7 4.61 4.56 13.66; N8 10.04 4.55 13.63; Ga10 7.84 2.70 15.03; N12 6.44 7.16 13.66; Ga22 7.39 2.62 11.99; N24 7.34 4.55 12.07; Ga26 9.17 5.18 12.06; Sc97 6.50 5.20 13.91"}, "run_times": ["relaxations with the learned potential PET-MAD and D3(BJ), 5 runs (97 atoms): 100 to 119 s each on 8 vCPUs (AMD EPYC, Intel Xeon).", "r²SCAN+rVV10 relaxation in our DFT code, with the learned potential PET-MAD choosing the steps, 3 runs (97 atoms): 232 to 794 s each on 16 vCPUs (AMD EPYC, Intel Xeon).", "r²SCAN+rVV10 single point in our DFT code, with a search for lower electronic states, 8 runs (97 atoms): 139 to 914 s each on 16 vCPUs (AMD EPYC, Intel Xeon).", "search for the step's paths with the learned potential PET-MAD and D3(BJ) (97 atoms): 3,808 s on 16 vCPUs (AMD EPYC).", "r²SCAN+rVV10 search for saddles and their ends in our DFT code, with the learned potential PET-MAD choosing the steps (97 atoms): 18,880 s on 16 vCPUs (Intel Xeon).", "rev-vdW-DF2 single point in our DFT code, with a search for lower electronic states, 2 runs (97 atoms): 219 to 306 s each on 16 vCPUs (AMD EPYC 9755, Intel Xeon).", "RPBE single point in our DFT code, with a search for lower electronic states, 2 runs (97 atoms): 154 to 175 s each on 16 vCPUs (Intel Xeon).", "HSE06-D3(BJ) single point in our DFT code, with a search for lower electronic states, 2 runs (97 atoms): 432 to 2,476 s each on 16 vCPUs (AMD EPYC, Intel Xeon).", "rev-vdW-DF2 single points on 4 structures in our DFT code, with a search for lower electronic states (97 atoms): 636 s on 16 vCPUs (Intel Xeon).", "RPBE single points on 4 structures in our DFT code, with a search for lower electronic states (97 atoms): 1,262 s on 16 vCPUs (Intel Xeon).", "HSE06-D3(BJ) single points on 4 structures in our DFT code, with a search for lower electronic states (97 atoms): 8,471 s on 16 vCPUs (Intel Xeon).", "r²SCAN+rVV10 force constants by finite differences in our DFT code, 5 runs (97 atoms): 693 to 1,446 s each on 16 vCPUs (AMD EPYC, Intel Xeon)."]}